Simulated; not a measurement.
{"formula": "Fe2Ni3Ir5", "space_group": "C2/m", "property": "magnetic moments under pressure", "method": {"name": "r²SCAN, from cells of slightly less and more volume with the shape and atoms relaxed, at 0 K", "program": "dft", "known_error": "In our tests of r²SCAN on three strongly magnetic metals, the net moment's fall with pressure was within 12% of the measured one in two of them, but three times too small in YFe₂, and in 29 crystals whose d ln m/d ln V was 1 or more, another meta-GGA found no magnetic order in half, and typically differed by a factor of two in the rest."}, "notes": ["The values leave out spin–orbit coupling.", "The remaining notes are on the crystal's structure and ground state.", "r²SCAN puts the magnetic metals Cr, Fe and Co too low in energy beside many of their compounds, so one that has been made can seem unstable, most of all where that element is among its competing phases.", "r²SCAN can give a metal moments that are too large, or that the real one lacks, and can choose the wrong order."], "values": {"log_moment_slope_with_log_volume": 1.16, "hydrostatic_bulk_modulus_GPa": 271}, "structure": {"cell": {"a": 8.304, "b": 3.651, "c": 8.437, "beta": 90.76}, "sites": [["Fe", "4i", 0.1945, 0, 0.3968], ["Ni", "2a", 0, 0, 0], ["Ni", "4i", 0.1058, 0, 0.696], ["Ir", "2d", 0, 0.5, 0.5], ["Ir", "4i", 0.299, 0, 0.105], ["Ir", "4i", 0.4045, 0, 0.7981]], "relaxed_in": "r²SCAN", "starting_structure": "a calculated one from the Alexandria database"}, "ground_state": {"method": "r²SCAN", "program": "dft", "energy_above_hull_meV_per_atom": 31, "magnetic_order": "antiferromagnetic"}, "notes_on_the_results": {"notes": ["With 2% less and more volume (steps of 0.02 in ln V), and the shape and atoms relaxed, in the same magnetic order, the pressure changes by +5.68 and −5.15 GPa, which is a bulk modulus of 271 GPa. Each 1% of volume changes a by 0.29%, b by 0.37% and c by 0.34%, and the angles too.", "The integral of the spin density's size, which is 0.86 μB per atom, changes by −2.30% when squeezed and by +2.32% when stretched, so d ln m/d ln V is 1.16."]}, "run_times": {"this_property": ["r²SCAN relaxation in a fixed cell, 9 runs (20 atoms, 405 k-points, spin-polarised): from 41 s (2 steps) to 4.3 min (4 steps) on 16 vCPUs, summing to 19 min."]}}